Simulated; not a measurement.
{"formula": "Co3Ni", "space_group": "Pmm2", "property": "magnetic moments under pressure", "method": {"name": "r²SCAN, from cells of slightly less and more volume with the shape and atoms relaxed, at 0 K", "program": "dft", "known_error": "In our tests of r²SCAN on three strongly magnetic metals, the net moment's fall with pressure was within 12% of the measured one in two of them, but three times too small in YFe₂, and in 29 crystals whose d ln m/d ln V was 1 or more, another meta-GGA found no magnetic order in half, and typically differed by a factor of two in the rest."}, "notes": ["The remaining notes are on the crystal's structure and ground state.", "r²SCAN puts the magnetic metals Cr, Fe and Co too low in energy beside many of their compounds, so one that has been made can seem unstable, most of all where that element is among its competing phases.", "r²SCAN can give a metal moments that are too large, or that the real one lacks, and can choose the wrong order."], "caution": "The crystal's structure or ground state is in some doubt; see the notes after the results.", "structure": {"cell": {"a": 2.459, "b": 4.004, "c": 4.307}, "sites": [["Co", "1a", 0, 0, 0], ["Co", "1b", 0, 0.5, 0.328], ["Co", "1c", 0.5, 0, 0.5003], ["Ni", "1d", 0.5, 0.5, 0.8305]], "relaxed_in": "r²SCAN", "starting_structure": "a calculated one from the Alexandria database"}, "values": {"log_moment_slope_with_log_volume": 0.57, "hydrostatic_bulk_modulus_GPa": 224}, "ground_state": {"method": "r²SCAN", "program": "dft", "energy_above_hull_meV_per_atom": 22, "magnetic_order": "ferromagnetic"}, "notes_on_the_results": {"notes": ["With 2% less and more volume (steps of 0.02 in ln V), and the shape and atoms relaxed, in the same magnetic order, the pressure changes by +4.71 and −4.25 GPa, which is a bulk modulus of 224 GPa. Each 1% of volume changes a by 0.31%, b by 0.34% and c by 0.35%.", "The integral of the spin density's size, which is 1.81 μB per atom, changes by −1.11% when squeezed and by +1.17% when stretched, so d ln m/d ln V is 0.57. The net moment changes by −0.058 and +0.064 μB per formula unit.", "The remaining notes are on the crystal's structure and ground state.", "The crystal lies 22 meV per atom above another structure of this formula, one from the Materials Project in space group P6_3/mmc."]}, "run_times": {"this_property": ["r²SCAN relaxation in a fixed cell, 8 runs (4 atoms, 4,752 k-points, spin-polarised): from 36 s to 68 s (both of those: 1 step) on 16 vCPUs (Intel Xeon), summing to 7.0 min."]}}